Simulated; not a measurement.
{"formula": "La3Pt4P4", "space_group": "Immm", "property": "electric field gradients and quadrupole couplings", "method": {"name": "r²SCAN", "program": "dft", "known_error": "In our tests on 74 crystals, 83 quadrupole couplings of various elements lay typically 10% from the measured ones, and within 25% four times in five, though small ones can be far off."}, "notes": ["The gradients are for atoms at rest. Vzz is the tensor's principal value of largest size. A coupling is the size of eQVzz/h, for the isotope's tabulated quadrupole moment Q (Stone, IAEA, INDC(NDS)-0833, 2021). A site's number counts its element's sites in the structure's order.", "Spin–orbit coupling is left out, which can move the gradients at and beside Pt. In our tests it moved some heavy elements' by next to nothing, and Bi's in Bi₂Se₃ by over half."], "caution": "Some of these results are doubtful; see the notes after them.", "structure": {"cell": {"a": 4.174, "b": 4.27, "c": 24.266}, "sites": [["La", "2a", 0, 0, 0], ["La", "4j", 0.5, 0, 0.1484], ["Pt", "4i", 0, 0, 0.2543], ["Pt", "4j", 0.5, 0, 0.4048], ["P", "4i", 0, 0, 0.4517], ["P", "4j", 0.5, 0, 0.3068]], "relaxed_in": "r²SCAN", "starting_structure": "a calculated one from the Open Quantum Materials Database"}, "values": {"sites": {"La1": {"Vzz_1e21_V_per_m2": 8.16, "asymmetry": 0.71, "Vzz_axis": "along a", "isotope": "139La", "quadrupole_coupling_size_MHz": 40.7, "highest_NQR_line_MHz": 8.25}, "La2": {"Vzz_1e21_V_per_m2": -0.34, "asymmetry": 0.48, "Vzz_axis": "along b", "isotope": "139La", "quadrupole_coupling_size_MHz": 1.7, "highest_NQR_line_MHz": 0.355}, "Pt1": {"Vzz_1e21_V_per_m2": null}, "Pt2": {"Vzz_1e21_V_per_m2": null}, "P1": {"Vzz_1e21_V_per_m2": 7.89, "asymmetry": 0.52}, "P2": {"Vzz_1e21_V_per_m2": -1.91, "asymmetry": 0.68}}}, "ground_state": {"method": "r²SCAN", "program": "dft", "energy_above_hull_meV_per_atom": 95, "magnetic_order": "none"}, "notes_on_the_results": {"notes": ["In 10²¹ V/m², Vzz comes out as +3.56 (asymmetry 0.89) at Pt1 and +28.6 (asymmetry 0.05) at Pt2. That isn't given as a value, since it's what is left of large parts that cancel, on which our codes have disagreed.", "At P1 and P2, a coarser mesh of k-points may change the gradient by up to a quarter, or by 0.04 × 10²¹ V/m² where it is small.", "Where the asymmetry is near 1, Vzz's sign and axis say little."]}, "run_times": {"this_property": ["r²SCAN single point with electric field gradients (11 atoms, 880 k-points): 16 s on 16 vCPUs (AMD EPYC).", "r²SCAN single point with electric field gradients (11 atoms, 400 k-points): 26 s on 4 vCPUs (AMD EPYC).", "Together these used 6.0 vCPU-minutes."]}}